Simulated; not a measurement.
{"formula": "AgAlTe2", "space_group": "I-42d", "property": "relaxed structure and ground state", "method": {"name": "optB88-vdW", "program": "VASP 6.6.1", "in_general": "The crystal is relaxed with density functional theory in VASP, a plane-wave PAW code, using optB88-vdW, a nonlocal van der Waals functional, with spin. DFT starts from a learned potential's guess (PET-MAD or PET-OMat) where that lies near the starting structure, and from the starting structure too where the guess goes far. A few collinear magnetic orders are tried wherever a moment survives, and the relaxation keeps the starting symmetry unless such an order lowers it. All this is at 0 K, for perfectly ordered crystals, without zero-point energy, spin–orbit coupling or a Hubbard U. VASP gives the energies, forces and stresses, and our own optimiser moves the atoms and the cell, with the stress corrected for the finite cutoff.", "caveats": ["Spin–orbit coupling, which is left out, may narrow this gap. In our tests on 257 tellurides, pooled over methods from PBE and r²SCAN to hybrids and G₀W₀, it took 0.2 eV off the gap in the median, and up to 0.6."]}, "structure": {"cell": {"a": 6.405, "c": 12.163}, "sites": [["Ag", "4a", 0, 0, 0], ["Al", "4b", 0, 0, 0.5], ["Te", "8d", 0.2701, 0.25, 0.125]], "relaxed_in": "optB88-vdW", "starting_structure": "a measured one from the Crystallography Open Database", "before_relaxation": {"space_group": "I-42d", "cell": {"a": 6.296, "c": 11.83}, "sites": [["Ag", "4a", 0, 0, 0], ["Al", "4b", 0, 0, 0.5], ["Te", "8d", 0.26, 0.25, 0.125]]}}, "values": {"volume_Å3_per_atom": 31.19, "density_g_per_cm3": 5.19, "formation_energy_eV_per_atom": -0.362, "band_gap_eV": 1.01, "least_direct_gap_eV": 1.01, "magnetic_order": "none"}, "measured": ["Measured at an unlisted temperature: a = 6.296 Å and c = 11.830 Å (Hahn et al., Zeitschrift für anorganische und allgemeine Chemie, 1953; COD 1509169). The relaxed volume is 6.4% larger. In the measured cell, the relaxed fractional coordinates put every atom within 0.07 Å of its measured place."], "notes_on_the_results": {"notes": ["Relaxed AgAlTe₂: space group I-42d, 8 atoms in the primitive cell, 31.19 Å³ per atom, 5.19 g/cm³", "Neighbours: Ag has 4 Te at 2.80 Å [AgTe₄ tetrahedron, angles 107 to 114°]. Al has 4 Te at 2.65 Å [AlTe₄ tetrahedron]. Te has 2 Al at 2.65 Å and 2 Ag at 2.80 Å.", "Formation energy: −0.362 eV per atom, from fcc Ag (space group Fm-3m), fcc Al (space group Fm-3m) and trigonal Te (space group P3_121).", "Magnetism: no moments survive from a start with parallel spins.", "Band gap (optB88-vdW): 1.01 eV, direct, at Γ. Spin–orbit coupling, which is left out, may narrow this gap. In our tests on 257 tellurides, pooled over methods from PBE and r²SCAN to hybrids and G₀W₀, it took 0.2 eV off the gap in the median, and up to 0.6."]}, "run_times": {"this_calculation": ["VASP, optB88-vdW single point, 2 runs (8 atoms): 33 s (75 k-points) and 42 s (16 k-points, spin-polarised, light settings) on 16 vCPUs (AMD EPYC).", "The learned potential PET-OMat, finite-difference Hessian to precondition DFT's relaxation (8 atoms): 11 s on 4 vCPUs (AMD EPYC).", "VASP, optB88-vdW relaxation (8 atoms, 36 k-points, 3 steps): 1.7 min on 16 vCPUs (AMD EPYC).", "VASP, optB88-vdW single point with band energies (8 atoms, 36 k-points, bands at 42 k-points): 51 s on 16 vCPUs (AMD EPYC).", "Together these used 61 vCPU-minutes."]}}